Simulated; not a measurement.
{"formula": "CePd2Ga", "space_group": "Pnma", "property": "magnetic ground state among collinear orders", "method": {"name": "r²SCAN", "program": "dft", "known_error": "On compounds of Ce, Yb and the actinides in our tests, it told rightly whether a magnet has a net moment or is an antiferromagnet in 29 of 41, and gave moments to 30 of 43 that have no magnetic order. Its competing phases and elements may have used any of our builds. Put on one zero, their energies agreed within 0.13 meV per atom in nine of ten, but about one magnetic run in fifty ended in another state."}, "notes": ["The moments are spins alone, and a site's is that within a sphere whose radius is about 0.4 of its atom's shortest bond.", "r²SCAN leaves the 4f electron of trivalent Ce at the Fermi level, which can make an insulator a metal. A partly filled 4f shell has several states in r²SCAN, and a calculation can end in one that is up to 0.1 eV per atom above the lowest.", "r²SCAN can give a metal moments that are too large, or that the real one lacks, and can choose the wrong order.", "The moment on Ce is the spin alone, without the orbital moment, which opposes the spin and is usually larger."], "caution": "Some of these results are doubtful; see the notes after them.", "values": {"magnetic_order": "antiferromagnetic", "kind_of_order_is_decided_in_this_method": false, "net_moment_μB_per_formula_unit": 0.0, "site_moments_μB": {"Ce": [0.92, -0.92]}, "list_of_orders": [{"order": "the ground state's order (spins opposed in half of the Ce–Ce pairs at 3.94 Å, half at 3.99 Å and all at 5.79 Å)", "energy_meV_per_magnetic_atom": -9.0}, {"order": "spins opposed in half of the Ce–Ce pairs at 3.94 Å, half at 3.99 Å and none at 5.79 Å", "energy_meV_per_magnetic_atom": -7.4}, {"order": "spins opposed in none of the Ce–Ce pairs at 3.94 Å, half at 3.99 Å and all at 5.79 Å", "energy_meV_per_magnetic_atom": -7.2}, {"order": "spins opposed in half of the Ce–Ce pairs at 3.94 Å, none at 3.99 Å and all at 5.79 Å", "energy_meV_per_magnetic_atom": -5.9}, {"order": "spins opposed in all of the Ce–Ce pairs at 3.94 Å, half at 3.99 Å and all at 5.79 Å", "energy_meV_per_magnetic_atom": -5.3}, {"order": "parallel spins", "energy_meV_per_magnetic_atom": 0}]}, "structure": {"cell": {"a": 7.617, "b": 7.017, "c": 5.791}, "sites": [["Ce", "4c", 0.0365, 0.25, 0.1541], ["Pd", "8d", 0.1769, 0.052, 0.5863], ["Ga", "4c", 0.3802, 0.25, 0.8442]], "relaxed_in": "r²SCAN", "starting_structure": "a calculated one from the Materials Project"}, "ground_state": {"method": "r²SCAN", "program": "dft", "energy_above_hull_meV_per_atom": 0}, "notes_on_the_results": {"notes": ["By their coarse meshes of k-points, the list's energies can be several meV off.", "Learned potentials relaxed some other structures of this formula and put them higher, and DFT didn't calculate them, so one may still be lower.", "The magnetic order is undecided, since the lowest states are too close to rank with confidence. One of them has a net moment of 1.0 μB per formula unit, and the values are for another. Spins are opposed in half of the Ce–Ce pairs at 3.97 Å and in half at 5.35 Å. The spins form alternating (111) layers, 1.0 to 1.4 Å apart.", "This is the lowest state found from 15 collinear starts. The list's distances and energies, per Ce, are from rougher runs with fewer k-points, on the structure relaxed from parallel spins. With the two compared states relaxed and with the full k-points, this state lies 3.6 meV per Ce below parallel spins. The list leaves out further states, from −5.0 up.", "In its magnetic order, a distortion shifts atoms by up to 0.01 Å, which is averaged out in the structure that is given."]}}